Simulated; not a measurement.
{"formula": "Rb2GeSi3O9", "space_group": "P6_3/m", "property": "band gap under pressure", "method": {"name": "r²SCAN, from cells of slightly less and more volume with the shape and atoms relaxed, at 0 K", "program": "dft", "known_error": "In our tests of r²SCAN on nine mostly stiff crystals without moments, the gap's dE/d ln V was on average 1.0 eV from the measured one and its dE/dP 7 meV per GPa, though a soft crystal's error per GPa can be many times that."}, "notes": ["The remaining notes are on the crystal's structure and ground state.", "The gap in r²SCAN is typically 20 to 30% too narrow, by our tests."], "structure": {"cell": {"a": 6.828, "c": 9.753}, "sites": [["Rb", "4f", "1/3", "2/3", 0.0595], ["Ge", "2b", 0, 0, 0], ["Si", "6h", 0.3728, 0.1392, 0.25], ["O", "6h", 0.4988, 0.4175, 0.25], ["O", "12i", 0.034, 0.7919, 0.6092]], "relaxed_in": "r²SCAN", "starting_structure": "a calculated one from the Materials Cloud three-dimensional crystals database, as copied in the data set Massive Atomic Diversity"}, "values": {"gap_slope_with_pressure_meV_per_GPa": 84.3, "gap_slope_with_log_volume_eV": -7.8, "least_direct_gap_slope_with_log_volume_eV": -7.09, "hydrostatic_bulk_modulus_GPa": 92.5}, "ground_state": {"method": "r²SCAN", "program": "dft", "energy_above_hull_meV_per_atom": 0, "band_gap_eV": 5.16, "magnetic_order": "none"}, "notes_on_the_results": {"notes": ["With 2% less and more volume (steps of 0.02 in ln V), and the shape and atoms relaxed, the pressure changes by +1.95 and −1.75 GPa, which is a bulk modulus of 92.5 GPa. Each 1% of volume changes a by 0.40% and c by 0.19%.", "The r²SCAN gap changes by +156 meV when squeezed and by −156 meV when stretched, so dE/d ln V is −7.80 eV and dE/dP is 84.3 meV per GPa.", "The least direct gap changes by +143 meV when squeezed and by −141 meV when stretched, so its dE/d ln V is −7.09 eV and its dE/dP is 76.7 meV per GPa."]}, "run_times": {"this_property": ["r²SCAN relaxation in a fixed cell, 5 runs (30 atoms, 144 k-points): from 13 s (1 step) to 28 s (5 steps) on 16 vCPUs (AMD EPYC), summing to 1.8 min.", "r²SCAN single point with band energies, 3 runs (30 atoms, 48 k-points, bands at 42 k-points): 13 to 16 s each on 16 vCPUs (AMD EPYC), summing to 42 s.", "Together these used 39 vCPU-minutes."]}}